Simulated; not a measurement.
{"material": "amorphous Zr₇₀Si₁₆Ta₁₄", "nominal_atomic_percent": {"Si": 16.0, "Ta": 14.0, "Zr": 70.0}, "how_its_cells_were_made": "The learned potential PET-MAD-S 1.6 cooled 6 melts of about 100 atoms (starting temperature 2600 to 3000 K) at 28 to 33 K/ps, with its pressure corrected to DFT's, to 45% of their starting temperature, and then to 300 K in a few ps. VASP, in r²SCAN at one k-point, without spin, then relaxed each glass's atoms and volume at 0 K. So fast a quench leaves more disorder than a real glass has, and the composition may really crystallise or unmix.", "cell": "Number 5 of 6. One cell's values scatter about the glass's.", "atoms_in_the_cell": {"Si": 16, "Ta": 14, "Zr": 70}, "structure": {"method": "A learned potential's quench, relaxed in r²SCAN by VASP.", "cubic_cell_side_angstrom": 12.803, "positions_angstrom": {"Si": [[6.92, 11.56, 3.08], [3.54, 4.91, 6.38], [8.79, 4.51, 4.6], [2.06, 6.94, 3.04], [11.0, 0.55, 7.74], [12.44, 3.07, 10.39], [11.4, 11.2, 3.43], [7.76, 12.31, 5.33], [7.64, 2.46, 7.85], [0.66, 8.43, 7.6], [4.72, 1.79, 11.84], [2.5, 11.32, 9.16], [11.81, 0.7, 2.28], [9.81, 9.89, 8.51], [8.28, 6.78, 11.19], [1.28, 1.59, 7.11]], "Ta": [[11.63, 8.23, 9.57], [9.73, 6.57, 3.09], [5.62, 8.6, 7.8], [5.1, 3.41, 8.02], [3.02, 9.5, 7.28], [4.16, 9.36, 10.13], [6.36, 1.38, 9.82], [5.82, 7.02, 10.12], [4.48, 11.34, 2.11], [8.16, 12.61, 11.19], [12.18, 3.93, 0.07], [6.1, 5.94, 7.5], [2.77, 12.66, 3.98], [2.69, 12.19, 6.69]], "Zr": [[11.84, 3.13, 7.61], [5.12, 9.07, 0.05], [7.97, 3.09, 2.39], [2.35, 11.63, 11.89], [8.31, 12.45, 8.21], [4.49, 4.2, 10.57], [11.24, 5.53, 5.29], [3.33, 4.54, 3.68], [7.82, 9.8, 6.64], [5.23, 11.88, 11.69], [0.64, 10.36, 5.34], [7.18, 9.8, 10.19], [12.67, 0.84, 12.5], [8.68, 7.38, 8.55], [4.45, 6.88, 1.91], [7.54, 4.55, 9.8], [0.51, 0.65, 9.5], [0.99, 5.52, 10.68], [12.59, 8.54, 3.38], [9.24, 0.28, 3.16], [6.66, 5.65, 3.13], [1.9, 8.53, 0.73], [10.93, 3.14, 3.25], [1.41, 6.81, 5.62], [1.5, 8.83, 10.2], [5.74, 0.82, 6.76], [9.53, 5.2, 0.48], [1.19, 2.35, 2.46], [10.65, 8.95, 1.46], [10.56, 5.21, 10.37], [5.24, 11.48, 8.49], [12.59, 0.61, 5.01], [4.56, 7.27, 5.26], [7.85, 7.75, 1.01], [5.74, 1.18, 3.71], [10.3, 11.45, 5.97], [7.93, 7.04, 5.43], [12.1, 6.95, 12.58], [7.35, 2.96, 12.1], [5.12, 10.9, 5.3], [6.36, 5.53, 12.7], [6.74, 0.63, 0.96], [10.86, 8.4, 6.38], [3.44, 2.19, 5.66], [6.17, 8.92, 3.26], [9.31, 1.89, 5.8], [3.39, 0.84, 1.2], [0.99, 11.49, 2.08], [1.98, 3.77, 8.5], [7.76, 10.62, 0.64], [9.83, 1.77, 0.33], [10.71, 11.93, 10.21], [12.7, 10.96, 8.0], [2.95, 9.45, 3.62], [3.49, 6.75, 11.71], [9.17, 4.69, 7.36], [9.77, 2.08, 9.77], [4.89, 3.43, 1.3], [0.83, 3.66, 5.22], [12.55, 10.22, 12.04], [12.53, 5.54, 2.61], [6.29, 3.76, 5.54], [10.52, 11.77, 0.62], [2.07, 5.03, 0.88], [3.22, 6.77, 8.45], [3.53, 1.21, 9.23], [9.76, 9.02, 11.42], [9.04, 9.76, 3.78], [12.37, 6.05, 8.0], [2.02, 2.66, 11.76]]}}, "density": {"method": "The volume that VASP's r²SCAN gave after the learned potential's quench.", "known_error": "Against 31 measured amorphous metals it was 3% high on average, and its root-mean-square error in a change was 9%.", "g_per_cm3": 7.41}, "resistivity": {"method": "Calculated by the Kubo–Greenwood formula, in r²SCAN without spin, by our plane-wave PAW DFT code, at 500 eV on a shifted 3×3×3 mesh. The formula's delta function is broadened to a half-width of 0.1 eV at 1/e of its height. The conductivity is averaged over the axes. The structure is VASP's relaxed one, with no thermal motion, so the temperature enters only by the Fermi function. Spin–orbit coupling, localisation beyond the cell, and a real sample's impurities, voids and surfaces are left out.", "known_error": "It narrowly missed our bar on 93 measured amorphous metals with under 40% of Mn, Fe and Co. It was about 10% low on average, and the root-mean-square error of the logarithm was 26% (32% among films), against 53% for one constant. By a split made afterwards, the 71 that are based on transition metals give 21% against 28%, with 83% of clearly different pairs in the right order, where our bar is 85%. All ten that measure over 300 µΩ cm came out at 0.4 to 0.7 of that. Only one of the 93 held nitrogen, and none was a boride or phosphide of an early transition metal.", "cautions": ["Some of these results are doubtful; see the notes after them."], "at_300_k_microohm_cm": 165.0, "at_other_broadenings_microohm_cm": {"0.05 eV": 173.0, "0.2 eV": 158.0, "0.4 eV": 154.0}, "notes_on_the_results": {"cautions": ["In this cell, the program found no broadening at which the conductivity is level at 300 K.", "Among the checked alloys that were calculated at 100 to 200 µΩ cm, one constant did as well as this method (22%), so a small difference from another such alloy may not be real."]}}, "density_of_states": {"method": "Our sums over the same levels, in r²SCAN without spin, by our plane-wave PAW DFT code, each broadened by exp(−x²/s²) with s = 0.15 eV, and counting both spins.", "known_error": "It wasn't checked against measurements. A measured Sommerfeld coefficient is larger than the bare one, by the electrons' coupling to vibrations and spins.", "at_the_fermi_level_per_ev_and_atom": 0.94}, "run_times": ["r²SCAN ground state and Kubo–Greenwood sums in our DFT code (100 atoms): 380 s on 16 vCPUs (AMD EPYC)."]}